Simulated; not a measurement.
{"formula": "C4H2KN5O6", "space_group": "P2_1/c", "property": "Bader charges", "method": {"name": "r²SCAN+rVV10, with Bader's analysis of the density", "program": "our DFT code", "known_error": "In our tests on over 100 crystals, our DFT code's and VASP's mean charges of an element differed by 0.01 e in the median, and by about 0.3 e at most, in perchlorates, where our DFT code's match a calculation with all the electrons."}, "notes": ["Sites are numbered by element in the order of the structure's list, and are given only where an element's atoms differ by 0.05 e or more.", "A Bader charge is not an oxidation state: in a salt it's usually smaller, and in an alloy it also counts how the atoms share the space.", "Our own script averages the atoms' charges, and gives any maximum of the density on a bond between two like atoms of a non-metal or metalloid to those atoms.", "The remaining notes are on the crystal's structure and ground state.", "The gap in r²SCAN+rVV10 is typically 20 to 30% too narrow, by our tests."], "values": {"mean_charges_e": {"K": 0.9, "C": 0.6, "O": -0.54, "N": -0.15, "H": 0.36}, "charges_of_unlike_sites_e": {"C1": 0.89, "C2": 0.11, "C3": 0.92, "C4": 0.47, "O1": -0.58, "O2": -0.54, "O3": -0.48, "O4": -0.52, "O5": -0.6, "O6": -0.52, "N1": 0.27, "N2": 0.16, "N3": 0.31, "N4": -0.83, "N5": -0.66, "H1": 0.16, "H2": 0.55}, "mean_basin_volumes_Å3": {"K": 19.8, "C": 8.5, "O": 14.8, "N": 9.9, "H": 3.9}}, "structure": {"cell": {"a": 7.799, "b": 7.685, "c": 13.489, "beta": 96.31}, "sites": [["K", "4e", 0.2165, 0.0663, 0.0848], ["C", "4e", 0.0736, 0.5493, 0.1428], ["C", "4e", 0.2574, 0.5721, 0.1655], ["C", "4e", 0.3563, 0.5754, 0.2602], ["C", "4e", 0.3819, 0.5993, 0.1011], ["O", "4e", 0.0615, 0.7357, 0.5297], ["O", "4e", 0.0913, 0.2114, 0.7178], ["O", "4e", 0.1501, 0.5258, 0.364], ["O", "4e", 0.161, 0.5879, 0.8013], ["O", "4e", 0.1807, 0.1406, 0.4468], ["O", "4e", 0.4062, 0.5987, 0.4296], ["N", "4e", 0.0055, 0.589, 0.8123], ["N", "4e", 0.02, 0.1543, 0.4247], ["N", "4e", 0.3004, 0.566, 0.3568], ["N", "4e", 0.4646, 0.1119, 0.3424], ["N", "4e", 0.4761, 0.0977, 0.2455], ["H", "4e", 0.3694, 0.6123, 0.0212], ["H", "4e", 0.3439, 0.1178, 0.3666]], "relaxed_in": "r²SCAN+rVV10", "starting_structure": "a measured one from the Crystallography Open Database"}, "ground_state": {"method": "r²SCAN+rVV10", "program": "our DFT code", "energy_above_hull_meV_per_atom": 688, "magnetic_order": "none"}, "run_times": {"this_property": ["Our DFT code, r²SCAN+rVV10 single point with Bader charges (72 atoms, 60 k-points): 59 s on 16 vCPUs (AMD EPYC)."]}}